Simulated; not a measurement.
{"formula": "ZnV2S4", "space_group": "Ima2", "property": "phonon spectrum", "method": {"name": "harmonic phonons by finite displacements in r²SCAN", "program": "The DFT code for the forces and phonopy 4.13 for the interpolation, with our own scripts for the force constants and sums", "known_error": "In our tests of r²SCAN on magnetic insulators, mostly with a U, the highest optical frequency at Γ, without any longitudinal shift, was typically 1% from the measured one and at worst 35% (17 crystals), and the entropy, which lacks the spins' part, up to 22% too low (4)."}, "notes": ["The force constants are from frozen waves at 5 distinct wavevectors, on a superlattice that is at least 14 Å across.", "The LO–TO splitting is from Born charges and ε∞ found by perturbation theory with PBEsol+U, on the crystal as relaxed in PBEsol+U, with a U of 2.4 eV on V, so the longitudinal modes and the highest frequency are less sure than the rest.", "The optical frequencies at Γ are without the shift of the longitudinal modes.", "The sums over the modes are given whether or not the crystal survives to each temperature, and leave out anharmonicity, thermal expansion and the spins' part.", "An instability between the calculated wavevectors could be missed, as could a weak one to a uniform strain.", "The Debye temperature is that of a Debye spectrum with the same mean frequency, and can lie far from the usual one, which rests on the sound waves.", "The dispersion's lines are in the reciprocal axes of the conventional cell, and run from Γ up to the wave that doubles the primitive cell. A point with * is interpolated, which is least sure for the lowest branches, and can make a real mode imaginary. At ζ = 0 the longitudinal modes have their shift for that direction.", "Wavevectors q are in the reciprocal axes of the conventional cell. After ≡ comes the shortest equivalent one.", "The remaining notes are on the crystal's structure and ground state.", "r²SCAN can choose the wrong magnetic order, or give one to a crystal that really has none."], "caution": "Some of these results are doubtful; see the notes after them.", "structure": {"cell": {"a": 7.16, "b": 9.755, "c": 7.188}, "sites": [["Zn", "4b", 0.25, 0.1254, 0], ["V", "4a", 0, 0, 0.4874], ["V", "4b", 0.25, 0.7281, 0.204], ["S", "4b", 0.25, 0.0124, 0.7106], ["S", "4b", 0.25, 0.5171, 0.7517], ["S", "8c", 0.0207, 0.747, 0.9612]], "relaxed_in": "r²SCAN", "starting_structure": "a calculated one from the Alexandria database"}, "values": {"has_imaginary_modes": false, "highest_frequency_cm-1": 414, "optical_frequencies_at_gamma_cm-1": [115, 118, 122, 123, 128, 130, 133, 137, 139, 174, 185, 204, 222, 224, 234, 240, 241, 242, 254, 267, 270, 271, 272, 273, 276, 289, 295, 300, 304, 306, 318, 338, 349, 353, 369, 384, 385, 398, 398], "highest_longitudinal_frequency_at_gamma_cm-1": 408, "frequencies_at_zone_boundary_cm-1": {"q = (0, 1/2, 1/2)": [72, 78, 95, 98, 117, 119, 122, 124, 142, 164, 166, 171, 174, 182, 183, 210, 216, 216, 238, 242, 247, 257, 259, 271, 274, 278, 280, 280, 284, 286, 295, 296, 315, 321, 338, 352, 355, 363, 369, 378, 394, 414], "q = (1/2, 1/2, 0)": [74, 80, 92, 97, 121, 123, 123, 125, 138, 160, 167, 172, 175, 179, 186, 207, 214, 232, 232, 246, 251, 255, 266, 267, 269, 270, 282, 284, 286, 297, 300, 301, 307, 314, 338, 347, 355, 357, 373, 384, 392, 410], "q = (0, 0, 1) ≡ (0, 1, 0)": [90, 94, 108, 113, 115, 124, 125, 132, 159, 162, 165, 166, 167, 171, 191, 197, 209, 220, 221, 250, 262, 264, 267, 267, 274, 274, 279, 280, 285, 294, 295, 295, 311, 318, 339, 348, 352, 360, 372, 373, 399, 401], "q = (1/2, 0, 1/2)": [90, 90, 108, 108, 119, 119, 129, 129, 155, 155, 170, 170, 178, 178, 187, 187, 218, 218, 234, 234, 252, 252, 267, 267, 277, 277, 280, 280, 289, 289, 302, 302, 316, 316, 340, 340, 362, 362, 379, 379, 395, 395]}, "dispersion_cm-1": {"(ζ, 0, 0)": {"ζ = 0": [0, 0, 0, 115, 118, 122, 125, 128, 130, 133, 137, 139, 173, 185, 208, 222, 224, 234, 241, 242, 243, 254, 267, 270, 272, 273, 276, 286, 289, 295, 304, 306, 318, 321, 338, 349, 353, 379, 384, 385, 398, 398], "ζ = 1/2*": [75, 78, 107, 111, 118, 121, 125, 128, 135, 142, 155, 167, 171, 191, 199, 207, 219, 233, 236, 241, 247, 251, 264, 272, 272, 274, 280, 285, 287, 295, 298, 304, 307, 316, 338, 342, 359, 362, 374, 383, 398, 401], "ζ = 1": [90, 94, 108, 113, 115, 124, 125, 132, 159, 162, 165, 166, 167, 171, 191, 197, 209, 220, 221, 250, 262, 264, 267, 267, 274, 274, 279, 280, 285, 294, 295, 295, 311, 318, 339, 348, 352, 360, 372, 373, 399, 401]}, "(0, ζ, 0)": {"ζ = 0": [0, 0, 0, 118, 120, 122, 123, 128, 130, 133, 137, 139, 174, 185, 204, 222, 224, 234, 240, 241, 243, 254, 270, 270, 271, 273, 276, 282, 289, 298, 300, 306, 318, 318, 338, 353, 353, 369, 384, 389, 398, 408], "ζ = 1/2*": [59, 60, 94, 113, 113, 115, 124, 124, 133, 142, 145, 147, 179, 187, 205, 212, 215, 227, 243, 246, 255, 256, 257, 267, 268, 274, 276, 283, 292, 292, 297, 301, 313, 319, 340, 351, 351, 366, 372, 381, 394, 411], "ζ = 1": [90, 94, 108, 113, 115, 124, 125, 132, 159, 162, 165, 166, 167, 171, 191, 197, 209, 220, 221, 250, 262, 264, 267, 267, 274, 274, 279, 280, 285, 294, 295, 295, 311, 318, 339, 348, 352, 360, 372, 373, 399, 401]}, "(0, 0, ζ)": {"ζ = 0": [0, 0, 0, 115, 119, 122, 123, 128, 130, 133, 137, 139, 173, 185, 204, 222, 224, 234, 240, 242, 242, 254, 267, 271, 272, 273, 276, 284, 289, 295, 300, 304, 306, 337, 342, 349, 353, 369, 385, 394, 398, 400], "ζ = 1/2*": [73, 81, 106, 111, 118, 122, 123, 128, 130, 141, 154, 170, 173, 193, 208, 209, 212, 218, 232, 236, 249, 259, 260, 273, 274, 277, 282, 282, 284, 287, 296, 297, 314, 325, 340, 349, 356, 360, 373, 381, 400, 406], "ζ = 1": [90, 94, 108, 113, 115, 124, 125, 132, 159, 162, 165, 166, 167, 171, 191, 197, 209, 220, 221, 250, 262, 264, 267, 267, 274, 274, 279, 280, 285, 294, 295, 295, 311, 318, 339, 348, 352, 360, 372, 373, 399, 401]}}, "density_of_states": {"bin_width_cm-1": 25, "percent_of_modes": [0, 0, 1, 4, 11, 7, 6, 6, 6, 8, 12, 13, 7, 5, 6, 6, 2]}, "mean_frequency_cm-1": 239, "mean_frequency_by_element_cm-1": {"Zn": 152, "V": 221, "S": 270}, "debye_temperature_of_the_mean_frequency_K": 459, "widest_gap_cm-1": 0, "zero_point_energy_meV_per_atom": 44.5, "vibrational_free_energy_meV_per_atom": {"50 K": 44, "100 K": 42, "200 K": 30, "298 K": 9, "600 K": -98, "1000 K": -298}, "vibrational_entropy_J_per_K_mol_atoms": {"50 K": 1.4, "100 K": 6.2, "200 K": 16.9, "298 K": 25.2, "600 K": 41.5, "1000 K": 54.0}, "isochoric_heat_capacity_J_per_K_mol_atoms": {"50 K": 3.6, "100 K": 11.0, "200 K": 19.3, "298 K": 22.1, "600 K": 24.2, "1000 K": 24.7}, "isochoric_specific_heat_at_298_K_J_per_g_K": 0.523, "mean_on_site_force_constant_N_per_m": {"Zn": 108, "V": 169, "S": 151}, "rms_displacement_along_one_axis_at_298_K_Å": {"Zn": 0.089, "V": 0.077, "S": 0.079}, "rms_displacement_along_one_axis_at_0_K_Å": {"Zn": 0.045, "V": 0.043, "S": 0.048}, "rms_displacement_by_axis_at_298_K_Å": {"Zn": {"a": 0.088, "b": 0.091, "c": 0.088}, "V": {"a": 0.077, "b": 0.079, "c": 0.075}, "S": {"a": 0.079, "b": 0.08, "c": 0.079}}}, "ground_state": {"method": "r²SCAN", "program": "dft", "energy_above_hull_meV_per_atom": 19, "magnetic_order": "ferromagnetic"}, "notes_on_the_results": {"notes": ["Those differ slightly, which adds to the error of any difference between the runs, and can by itself fail a check.", "The zone's boundary is listed only where a wave doubles the cell. The softest mode there has 43% of its kinetic energy on S, 38% on V and 18% on Zn.", "The spectrum has no gap wider than 6 cm⁻¹.", "The forces are those of its calculated ferromagnetic order at 0 K.", "The remaining notes are on the crystal's structure and ground state.", "Without a U, the gap in r²SCAN of a compound with moments on an open d shell can be several times too narrow."]}, "run_times": {"this_property": ["r²SCAN single point, 107 runs (spin-polarised): from 27 s (14 atoms, 6×6×6 k-mesh) to 3.6 min (28 atoms, 108 k-points) on 16 vCPUs, summing to 3.3 h.", "PBEsol+U single point, 3 runs (14 atoms, 48 k-points, spin-polarised): 36 to 46 s each on 4 vCPUs (Intel Xeon), summing to 2.0 min.", "PBEsol+U search for the lowest filling of the orbitals, 3 runs (14 atoms, 2×2×2 k-mesh, spin-polarised, light settings): 12 to 77 s each on 4 vCPUs (Intel Xeon), summing to 2.7 min.", "PBEsol+U single point, 7 runs (14 atoms, spin-polarised): from 12 s (3×3×3 k-mesh, light settings) to 38 s (48 k-points) on 4 vCPUs (Intel Xeon), summing to 3.0 min.", "PBEsol+U single point (14 atoms, 192 k-points, spin-polarised): 40 s on 16 vCPUs (Intel Xeon).", "PBEsol+U relaxation, 4 runs (14 atoms, spin-polarised): from 11 s (4×4×4 k-mesh, 2 steps) to 45 s (4×4×4 k-mesh, 4 steps) on 16 vCPUs, summing to 1.8 min.", "PBEsol+U single point with band energies, 3 runs (14 atoms, 144 k-points, spin-polarised): from 13 s (bands at 34 k-points) to 47 s (bands at 83 k-points) on 16 vCPUs, summing to 99 s.", "PBEsol+U DFPT permittivity and Born charges with their ground state (14 atoms, 144 k-points, further k-points of its own for the field's response, spin-polarised): 2.9 min on 16 vCPUs (AMD EPYC).", "phonopy, phonon spectrum and thermal properties from given force constants (14 atoms): 5 s on 4 vCPUs (AMD EPYC).", "phonopy, phonon density of states from given force constants (14 atoms): 3 s on 4 vCPUs (AMD EPYC).", "phonopy, phonon dispersion from given force constants (14 atoms): 2 s on 4 vCPUs (AMD EPYC).", "Together these used 56 vCPU-hours."]}}